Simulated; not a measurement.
{"formula": "Rb4MgF6", "space_group": "R-3c", "property": "spin–orbit splittings at the band edges", "method": {"name": "r²SCAN with spin–orbit coupling", "program": "dft", "known_error": "In our tests on 11 semiconductors with no atom heavier than tellurium, r²SCAN's split-off energies were typically 5% under the measured ones (in Carrier and Wei, arXiv:cond-mat/0403409), while its gaps are usually too narrow, and its spin splittings have had only one test against measurement (Sakano et al., arXiv:1205.3005)."}, "notes": ["The bands, and so the gap, were made self-consistent with spin–orbit coupling, with no atom moved.", "The crystal has an inversion, which with time reversal keeps every level twofold, so no band's spins are split.", "The remaining notes are on the crystal's structure and ground state.", "The gap of a halide in r²SCAN is typically 25 to 35% too narrow, by our tests."], "values": {"r²SCAN_gap_without_the_coupling_eV": 6.46, "r²SCAN_gap_with_the_coupling_eV": 6.45, "valence_top_at": "Γ", "conduction_bottom_at": "Γ", "valence_spin_splitting_meV": 0, "valence_spin_splitting_coefficient_α_eV_Å": 0, "conduction_spin_splitting_meV": 0, "conduction_spin_splitting_coefficient_α_eV_Å": 0}, "structure": {"cell": {"a": 10.404, "c": 13.243}, "sites": [["Rb", "6a", 0, 0, 0.25], ["Rb", "18e", 0.3623, 0, 0.25], ["Mg", "6b", 0, 0, 0], ["F", "36f", 0.0187, 0.1674, 0.4114]], "relaxed_in": "r²SCAN", "starting_structure": "a calculated one from the Alexandria database"}, "ground_state": {"method": "r²SCAN", "program": "dft", "energy_above_hull_meV_per_atom": 27, "magnetic_order": "none"}, "notes_on_the_results": {"notes": ["Without the coupling, neither edge is a threefold level that lies clear of the other bands, so no split-off energy is given."]}, "run_times": {"this_property": ["r²SCAN+SOC single point with band energies (22 atoms, 3×3×3 k-mesh, with a search for the band edges over many further k-points): 12 s on 16 vCPUs (AMD EPYC)."]}}